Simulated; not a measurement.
{"formula": "NaAc(SO4)2", "space_group": "P-1", "property": "refractive index and optical absorption", "method": {"name": "r²SCAN by independent particles, moved to HSE06's gap, without excitons, local fields, phonons or spin–orbit coupling", "program": "dft", "known_error": "In our tests on 54 crystals with direct gaps over 1.2 eV, it missed the refractive index measured below the gap by 3% on average, while Abbe numbers were about a quarter too high, and absorption near the edge was often only half the measured."}, "notes": ["The onsets share the error of HSE06's gap. In our tests on 19 crystals other than halides to which it gave over 6 eV, HSE06 missed the measured gap, mostly an edge of absorption, by 0.65 eV on average, and was usually too narrow.", "The remaining notes are on the crystal's structure and ground state.", "The gap in r²SCAN is typically 20 to 30% too narrow, by our tests."], "caution": "The crystal's structure or ground state is in some doubt; see the notes after the results.", "values": {"refractive_index_at_long_wavelengths": 1.65, "electronic_permittivity": 2.72, "refractive_index_at_589_nm": 1.66, "refractive_index_at_589_nm_by_polarisation": {"at 26° from c": 1.65, "at 35° from b": 1.66, "at 10° from a": 1.68}, "birefringence_at_long_wavelengths": 0.034, "birefringence_at_589_nm": 0.036, "abbe_number": 79, "onset_of_direct_absorption_at_1_per_μm_eV": 8.57, "onset_above_band_gap_eV": 0.78, "onset_of_direct_absorption_at_10_per_μm_eV": 8.9, "direct_absorption_at_589_nm_per_μm": 0, "efficiency_of_an_ideal_solar_cell_0.5_μm_thick_by_direct_absorption_percent": 0.0}, "structure": {"cell": {"a": 6.597, "b": 6.895, "c": 7.193, "alpha": 87.9, "beta": 88.19, "gamma": 77.23}, "sites": [["Na", "2i", 0.0793, 0.2016, 0.1532], ["Ac", "2i", 0.3776, 0.2747, 0.6785], ["S", "2i", 0.1227, 0.7007, 0.3378], ["S", "2i", 0.3928, 0.8037, 0.8252], ["O", "2i", 0.0179, 0.6238, 0.1863], ["O", "2i", 0.0337, 0.2427, 0.5106], ["O", "2i", 0.2151, 0.8682, 0.2735], ["O", "2i", 0.232, 0.9797, 0.878], ["O", "2i", 0.3022, 0.5431, 0.4042], ["O", "2i", 0.2933, 0.6368, 0.796], ["O", "2i", 0.4434, 0.2521, 0.0358], ["O", "2i", 0.4919, 0.8654, 0.6485]], "relaxed_in": "r²SCAN", "starting_structure": "a guess, made by putting other elements into another crystal's structure, and relaxing or resizing it with learned potentials"}, "ground_state": {"method": "r²SCAN", "program": "dft", "energy_above_hull_meV_per_atom": 0, "magnetic_order": "none"}, "notes_on_the_results": {"notes": ["Every transition is moved up by 1.13 eV, which makes the least direct gap 7.83 eV, as in HSE06. The band gap in HSE06 is 7.80 eV, and without phonons nothing is absorbed between the two.", "The transition across r²SCAN's least direct gap, at Γ, is forbidden or nearly so: its Kane energy 2|p|²/m is under 0.01 eV. The first transition at that point whose mean Kane energy is 1 eV or more lies 1.50 eV higher.", "Direct absorption that is under 1 per μm, but can still matter in a thick piece, begins at the least direct gap of 7.83 eV.", "Some polarisation reaches 1 per μm at 8.55 eV, and at 8.68 eV all of them do, a spread of 0.12 eV. The first polarisation lies at 51° from b and the last at 36° from c, 77° apart.", "Up to 15 eV, the mean ε₂, smoothed by 0.1 eV, has a peak of 4.0 at 12.0 eV.", "The remaining notes are on the crystal's structure and ground state.", "Learned potentials relaxed some other structures of this formula and put them higher, and DFT didn't calculate them, so one may still be lower."]}, "run_times": {"this_property": ["HSE06 single point with band energies (24 atoms, 3×3×3 k-mesh, bands at 7 k-points): 20 s on 32 vCPUs (AMD EPYC).", "r²SCAN single point with independent-particle optics, 2 runs (24 atoms, 60 k-points): 21 s (1 k-point for the optics, 77 empty bands) and 4.3 min (103 empty bands, k·p interpolation between the k-points) on 16 vCPUs (AMD EPYC).", "Together these used 85 vCPU-minutes."]}}